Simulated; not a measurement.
{"series": "the step X• + HF → X–F + H (X is the site's own atom), at the dangling bonds in a stack of SiO₂ on strained Si₀.₇₅Ge₀.₂₅(001)", "what_changes": "the site", "about": "These values are gathered from the members' own records, and the series may have further members that aren't given here. A pair of members is compared in the methods that have both. The methods disagree on it if two put it in opposite orders, each by more than any stated margin, and it's otherwise too close to tell if one is within that margin. Signs are counted likewise. A percentage is null where the mean size is within the margin. Agreement between methods doesn't show that they're right.", "quantities": [{"quantity": "the barrier from the start, in eV", "methods_and_checks": ["Plane-wave PAW DFT, with waves that fade out about a cutoff of 510 eV and end at 561, the one k-point (¼, ¼, ¼) and 0.01 eV of Gaussian smearing. A learned potential proposed each route, and r²SCAN and HSE06 each relaxed its ends and its elastic band, unless a member's note says otherwise. The other hybrids are single points on HSE06's path, and the other functionals on r²SCAN's. Each member has its own lowest route, so the partner atoms can differ, as well as what the series changes. A route has a start and an end. Each is this route's own local minimum, with the reactants or the products side by side, and their lowest form can lie well under it. A site alone was relaxed once from the clean stack's structure, with no search for lower forms. Against 10 measured activation energies of H₂'s reaction with dangling bonds and of the H's loss, with zero-point terms, HSE06 was 0.35 eV off on average (16% of their size). That missed our marks, but beat predicting no change between like cases. The others' mean misses were: HISS 0.36 eV (17%), r²SCAN 0.39 eV (18%). At the Si and Ge of a channel, its barriers counted from H₂ in the gas were on average 0.33 eV too low (21%), and its energies to free an H atom 0.48 eV too high (18%). Some of the measured barriers count from H₂ dissolved in the oxide, which could move that first error by 0.1 eV (6%) either way. Those are all in Si, SiGe, SiC or SiO₂, and no other material's, passivant's or step's energy was checked. On SiO₂ on strained Si₀.₇₅Ge₀.₂₅(001): The disorder of so small a cell leaves a built-in field of about 0.5 V/nm in the film, in HSE06, which shifts its levels with depth. The alloy's order has two planes of pure Si and two of half Ge in turn, which a trend with depth will follow. The three planes beside interface 2 have no Ge."], "members": [{"member": "a dangling bond on Si, backed by three O, at H113, 3.6 Å into the amorphous SiO₂ from interface 2, strained Si₀.₇₅Ge₀.₂₅(001) under SiO₂", "note": "In HSE06 and r²SCAN the H that is given off ends bonded to Si1, and not as a free atom.", "HSE06": 1.09, "HISS": 1.21, "LC-ωPBE": 1.08, "r²SCAN": 1.0, "r²SCAN+rVV10": 1.01, "RPBE": 0.92}, {"member": "a dangling bond on Si, backed by three Si, at H110, 0.8 Å into the Si₀.₇₅Ge₀.₂₅ from interface 2, strained Si₀.₇₅Ge₀.₂₅(001) under SiO₂", "note": "In HSE06 the H that is given off ends bonded to Si15, and not as a free atom. In r²SCAN the H that is given off ends bonded to Si7 and Si15, and not as a free atom. In r²SCAN another route's end, with the products placed otherwise, lies 0.14 eV under this one's, so the barrier from there is that much higher. The two paths differ in whether Si7–H210 changes, so some of the functionals' spread may come from that.", "HSE06": 1.09, "HISS": 1.26, "LC-ωPBE": 1.29, "r²SCAN": 1.03, "r²SCAN+rVV10": 1.04, "RPBE": 0.91}, {"member": "a dangling bond on Si, backed by two Si and one Ge (a centre of the Pb family), at H106, 0.9 Å into the Si₀.₇₅Ge₀.₂₅ from interface 1, strained Si₀.₇₅Ge₀.₂₅(001) under SiO₂", "note": "In HSE06 and r²SCAN the H that is given off ends bonded to Si90, and not as a free atom.", "HSE06": 1.5, "HISS": 1.67, "r²SCAN": 1.44, "r²SCAN+rVV10": 1.44}, {"member": "a dangling bond on Si, backed by two Si and one Ge (a model of the Pb1 centre), at H109, 1.0 Å into the Si₀.₇₅Ge₀.₂₅ from interface 1, strained Si₀.₇₅Ge₀.₂₅(001) under SiO₂", "note": "In HSE06 and r²SCAN the program warned that an end may lie above its minimum, which would make the barrier from it too low. In HSE06 the path passes a well of at least 0.23 eV, so it is more than one step, and only one of its tops was climbed. In HSE06 the path dips at least 0.08 eV under its start on that side of the top, so the barrier from that dip is higher. In r²SCAN the path passes a well of at least 0.24 eV, so it is more than one step, and only one of its tops was climbed. In r²SCAN the path dips at least 0.05 eV under its start on that side of the top, so the barrier from that dip is higher."}, {"member": "a dangling bond on Si, backed by two Si and one O, at H111, 0.7 Å into the Si₀.₇₅Ge₀.₂₅ from interface 2, strained Si₀.₇₅Ge₀.₂₅(001) under SiO₂", "note": "In HSE06 and r²SCAN the H that is given off ends bonded to Si12, and not as a free atom.", "HSE06": 0.88, "HISS": 1.02, "LC-ωPBE": 1.2, "r²SCAN": 0.78, "r²SCAN+rVV10": 0.76, "RPBE": 0.69}]}, {"quantity": "the top's height over the separated reactants, with the site neutral, any molecule in the gas and any carrier at the band edge of Si₀.₇₅Ge₀.₂₅, in eV", "methods_and_checks": ["Plane-wave PAW DFT, with waves that fade out about a cutoff of 510 eV and end at 561, the one k-point (¼, ¼, ¼) and 0.01 eV of Gaussian smearing. A learned potential proposed each route, and r²SCAN and HSE06 each relaxed its ends and its elastic band, unless a member's note says otherwise. The other hybrids are single points on HSE06's path, and the other functionals on r²SCAN's. Each member has its own lowest route, so the partner atoms can differ, as well as what the series changes. A route has a start and an end. Each is this route's own local minimum, with the reactants or the products side by side, and their lowest form can lie well under it. A site alone was relaxed once from the clean stack's structure, with no search for lower forms. Against 10 measured activation energies of H₂'s reaction with dangling bonds and of the H's loss, with zero-point terms, HSE06 was 0.35 eV off on average (16% of their size). That missed our marks, but beat predicting no change between like cases. The others' mean misses were: HISS 0.36 eV (17%), r²SCAN 0.39 eV (18%). At the Si and Ge of a channel, its barriers counted from H₂ in the gas were on average 0.33 eV too low (21%), and its energies to free an H atom 0.48 eV too high (18%). Some of the measured barriers count from H₂ dissolved in the oxide, which could move that first error by 0.1 eV (6%) either way. Those are all in Si, SiGe, SiC or SiO₂, and no other material's, passivant's or step's energy was checked. On SiO₂ on strained Si₀.₇₅Ge₀.₂₅(001): The disorder of so small a cell leaves a built-in field of about 0.5 V/nm in the film, in HSE06, which shifts its levels with depth. The alloy's order has two planes of pure Si and two of half Ge in turn, which a trend with depth will follow. The three planes beside interface 2 have no Ge."], "members": [{"member": "a dangling bond on Si, backed by three O, at H113, 3.6 Å into the amorphous SiO₂ from interface 2, strained Si₀.₇₅Ge₀.₂₅(001) under SiO₂", "note": "In HSE06 and r²SCAN the H that is given off ends bonded to Si1, and not as a free atom.", "HSE06": 0.77, "HISS": 0.84, "LC-ωPBE": 0.79, "r²SCAN": 0.55, "r²SCAN+rVV10": 0.43, "RPBE": 0.86}, {"member": "a dangling bond on Si, backed by three Si, at H110, 0.8 Å into the Si₀.₇₅Ge₀.₂₅ from interface 2, strained Si₀.₇₅Ge₀.₂₅(001) under SiO₂", "note": "In HSE06 the H that is given off ends bonded to Si15, and not as a free atom. In r²SCAN the H that is given off ends bonded to Si7 and Si15, and not as a free atom. In r²SCAN another route's end, with the products placed otherwise, lies 0.14 eV under this one's, so the barrier from there is that much higher. The two paths differ in whether Si7–H210 changes, so some of the functionals' spread may come from that.", "HSE06": 1.13, "HISS": 1.26, "LC-ωPBE": 1.34, "r²SCAN": 0.9, "r²SCAN+rVV10": 0.76, "RPBE": 1.29}, {"member": "a dangling bond on Si, backed by two Si and one Ge (a centre of the Pb family), at H106, 0.9 Å into the Si₀.₇₅Ge₀.₂₅ from interface 1, strained Si₀.₇₅Ge₀.₂₅(001) under SiO₂", "note": "In HSE06 and r²SCAN the H that is given off ends bonded to Si90, and not as a free atom.", "HSE06": 1.3, "HISS": 1.43, "LC-ωPBE": 1.56, "r²SCAN": 1.08, "r²SCAN+rVV10": 0.93, "RPBE": 1.46}, {"member": "a dangling bond on Si, backed by two Si and one Ge (a model of the Pb1 centre), at H109, 1.0 Å into the Si₀.₇₅Ge₀.₂₅ from interface 1, strained Si₀.₇₅Ge₀.₂₅(001) under SiO₂", "note": "In HSE06 and r²SCAN the program warned that an end may lie above its minimum, which would make the barrier from it too low. In HSE06 the path passes a well of at least 0.23 eV, so it is more than one step, and only one of its tops was climbed. In HSE06 the path dips at least 0.08 eV under its start on that side of the top, so the barrier from that dip is higher. In r²SCAN the path passes a well of at least 0.24 eV, so it is more than one step, and only one of its tops was climbed. In r²SCAN the path dips at least 0.05 eV under its start on that side of the top, so the barrier from that dip is higher."}, {"member": "a dangling bond on Si, backed by two Si and one O, at H111, 0.7 Å into the Si₀.₇₅Ge₀.₂₅ from interface 2, strained Si₀.₇₅Ge₀.₂₅(001) under SiO₂", "note": "In HSE06 and r²SCAN the H that is given off ends bonded to Si12, and not as a free atom.", "HSE06": 1.31, "HISS": 1.45, "LC-ωPBE": 1.65, "r²SCAN": 1.04, "r²SCAN+rVV10": 0.87, "RPBE": 1.52}]}, {"quantity": "the reaction energy between the separated reactants and products, in eV", "methods_and_checks": ["Plane-wave PAW DFT, with waves that fade out about a cutoff of 510 eV and end at 561, the one k-point (¼, ¼, ¼) and 0.01 eV of Gaussian smearing. A learned potential proposed each route, and r²SCAN and HSE06 each relaxed its ends and its elastic band, unless a member's note says otherwise. The other hybrids are single points on HSE06's path, and the other functionals on r²SCAN's. Each member has its own lowest route, so the partner atoms can differ, as well as what the series changes. A route has a start and an end. Each is this route's own local minimum, with the reactants or the products side by side, and their lowest form can lie well under it. A site alone was relaxed once from the clean stack's structure, with no search for lower forms. Against 10 measured activation energies of H₂'s reaction with dangling bonds and of the H's loss, with zero-point terms, HSE06 was 0.35 eV off on average (16% of their size). That missed our marks, but beat predicting no change between like cases. The others' mean misses were: HISS 0.36 eV (17%), r²SCAN 0.39 eV (18%). At the Si and Ge of a channel, its barriers counted from H₂ in the gas were on average 0.33 eV too low (21%), and its energies to free an H atom 0.48 eV too high (18%). Some of the measured barriers count from H₂ dissolved in the oxide, which could move that first error by 0.1 eV (6%) either way. Those are all in Si, SiGe, SiC or SiO₂, and no other material's, passivant's or step's energy was checked. On SiO₂ on strained Si₀.₇₅Ge₀.₂₅(001): The disorder of so small a cell leaves a built-in field of about 0.5 V/nm in the film, in HSE06, which shifts its levels with depth. The alloy's order has two planes of pure Si and two of half Ge in turn, which a trend with depth will follow. The three planes beside interface 2 have no Ge."], "members": [{"member": "a dangling bond on Si, backed by three O, at H113, 3.6 Å into the amorphous SiO₂ from interface 2, strained Si₀.₇₅Ge₀.₂₅(001) under SiO₂", "note": "In HSE06 and r²SCAN the H that is given off ends bonded to Si1, and not as a free atom.", "HSE06": -1.0, "HISS": -1.14, "LC-ωPBE": -1.07, "r²SCAN": -1.05, "r²SCAN+rVV10": -1.1, "RPBE": -0.68}, {"member": "a dangling bond on Si, backed by three Si, at H110, 0.8 Å into the Si₀.₇₅Ge₀.₂₅ from interface 2, strained Si₀.₇₅Ge₀.₂₅(001) under SiO₂", "note": "In HSE06 the H that is given off ends bonded to Si15, and not as a free atom. In r²SCAN the H that is given off ends bonded to Si7 and Si15, and not as a free atom. In r²SCAN another route's end, with the products placed otherwise, lies 0.14 eV under this one's, so the barrier from there is that much higher. The two paths differ in whether Si7–H210 changes, so some of the functionals' spread may come from that.", "HSE06": 0.45, "HISS": 0.34, "LC-ωPBE": 0.28, "r²SCAN": 0.35, "r²SCAN+rVV10": 0.27, "RPBE": 0.73}, {"member": "a dangling bond on Si, backed by two Si and one Ge (a centre of the Pb family), at H106, 0.9 Å into the Si₀.₇₅Ge₀.₂₅ from interface 1, strained Si₀.₇₅Ge₀.₂₅(001) under SiO₂", "note": "In HSE06 and r²SCAN the H that is given off ends bonded to Si90, and not as a free atom.", "HSE06": 0.33, "HISS": 0.21, "LC-ωPBE": 0.16, "r²SCAN": 0.25, "r²SCAN+rVV10": 0.18, "RPBE": 0.56}, {"member": "a dangling bond on Si, backed by two Si and one Ge (a model of the Pb1 centre), at H109, 1.0 Å into the Si₀.₇₅Ge₀.₂₅ from interface 1, strained Si₀.₇₅Ge₀.₂₅(001) under SiO₂", "note": "In HSE06 and r²SCAN the program warned that an end may lie above its minimum, which would make the barrier from it too low. In HSE06 the path passes a well of at least 0.23 eV, so it is more than one step, and only one of its tops was climbed. In HSE06 the path dips at least 0.08 eV under its start on that side of the top, so the barrier from that dip is higher. In r²SCAN the path passes a well of at least 0.24 eV, so it is more than one step, and only one of its tops was climbed. In r²SCAN the path dips at least 0.05 eV under its start on that side of the top, so the barrier from that dip is higher.", "HSE06": 0.59, "HISS": 0.49, "LC-ωPBE": 0.46, "r²SCAN": 0.49, "r²SCAN+rVV10": 0.41, "RPBE": 0.88}, {"member": "a dangling bond on Si, backed by two Si and one O, at H111, 0.7 Å into the Si₀.₇₅Ge₀.₂₅ from interface 2, strained Si₀.₇₅Ge₀.₂₅(001) under SiO₂", "note": "In HSE06 and r²SCAN the H that is given off ends bonded to Si12, and not as a free atom.", "HSE06": 0.32, "HISS": 0.21, "LC-ωPBE": 0.18, "r²SCAN": 0.17, "r²SCAN+rVV10": 0.08, "RPBE": 0.64}], "agreement": {"margin": 0.05, "all methods": {"on_each_member's_sign": {"agree": 5, "disagree": 0}, "on_each_pair's_order": {"agree": 9, "disagree": 1}}, "HISS against HSE06": {"on_each_member's_sign": {"agree": 5, "disagree": 0}, "on_each_pair's_order": {"agree": 9, "disagree": 0, "too_close_to_tell": 1}, "mean_difference": -0.116, "mean_absolute_difference_as_percent_of_the_mean_size": 21.6, "mean_absolute_difference_in_changes_between_members_as_percent_of_their_mean_size": 2.7}, "LC-ωPBE against HSE06": {"on_each_member's_sign": {"agree": 5, "disagree": 0}, "on_each_pair's_order": {"agree": 9, "disagree": 0, "too_close_to_tell": 1}, "mean_difference": -0.136, "mean_absolute_difference_as_percent_of_the_mean_size": 25.3, "mean_absolute_difference_in_changes_between_members_as_percent_of_their_mean_size": 7.3}, "r²SCAN against HSE06": {"on_each_member's_sign": {"agree": 5, "disagree": 0}, "on_each_pair's_order": {"agree": 9, "disagree": 0, "too_close_to_tell": 1}, "mean_difference": -0.096, "mean_absolute_difference_as_percent_of_the_mean_size": 17.8, "mean_absolute_difference_in_changes_between_members_as_percent_of_their_mean_size": 6.6}, "r²SCAN+rVV10 against HSE06": {"on_each_member's_sign": {"agree": 5, "disagree": 0}, "on_each_pair's_order": {"agree": 9, "disagree": 0, "too_close_to_tell": 1}, "mean_difference": -0.17, "mean_absolute_difference_as_percent_of_the_mean_size": 31.6, "mean_absolute_difference_in_changes_between_members_as_percent_of_their_mean_size": 9.4}, "RPBE against HSE06": {"on_each_member's_sign": {"agree": 5, "disagree": 0}, "on_each_pair's_order": {"agree": 9, "disagree": 0, "too_close_to_tell": 1}, "mean_difference": 0.288, "mean_absolute_difference_as_percent_of_the_mean_size": 53.5, "mean_absolute_difference_in_changes_between_members_as_percent_of_their_mean_size": 6.6}}}, {"quantity": "the reverse barrier, in eV", "methods_and_checks": ["Plane-wave PAW DFT, with waves that fade out about a cutoff of 510 eV and end at 561, the one k-point (¼, ¼, ¼) and 0.01 eV of Gaussian smearing. A learned potential proposed each route, and r²SCAN and HSE06 each relaxed its ends and its elastic band, unless a member's note says otherwise. The other hybrids are single points on HSE06's path, and the other functionals on r²SCAN's. Each member has its own lowest route, so the partner atoms can differ, as well as what the series changes. A route has a start and an end. Each is this route's own local minimum, with the reactants or the products side by side, and their lowest form can lie well under it. A site alone was relaxed once from the clean stack's structure, with no search for lower forms. Against 10 measured activation energies of H₂'s reaction with dangling bonds and of the H's loss, with zero-point terms, HSE06 was 0.35 eV off on average (16% of their size). That missed our marks, but beat predicting no change between like cases. The others' mean misses were: HISS 0.36 eV (17%), r²SCAN 0.39 eV (18%). At the Si and Ge of a channel, its barriers counted from H₂ in the gas were on average 0.33 eV too low (21%), and its energies to free an H atom 0.48 eV too high (18%). Some of the measured barriers count from H₂ dissolved in the oxide, which could move that first error by 0.1 eV (6%) either way. Those are all in Si, SiGe, SiC or SiO₂, and no other material's, passivant's or step's energy was checked. On SiO₂ on strained Si₀.₇₅Ge₀.₂₅(001): The disorder of so small a cell leaves a built-in field of about 0.5 V/nm in the film, in HSE06, which shifts its levels with depth. The alloy's order has two planes of pure Si and two of half Ge in turn, which a trend with depth will follow. The three planes beside interface 2 have no Ge."], "members": [{"member": "a dangling bond on Si, backed by three Si, at H110, 0.8 Å into the Si₀.₇₅Ge₀.₂₅ from interface 2, strained Si₀.₇₅Ge₀.₂₅(001) under SiO₂", "note": "In HSE06 the H that is given off ends bonded to Si15, and not as a free atom. In r²SCAN the H that is given off ends bonded to Si7 and Si15, and not as a free atom. In r²SCAN another route's end, with the products placed otherwise, lies 0.14 eV under this one's, so the barrier from there is that much higher. The two paths differ in whether Si7–H210 changes, so some of the functionals' spread may come from that.", "HSE06": 1.36, "HISS": 1.57, "LC-ωPBE": 1.56, "r²SCAN": 1.41, "r²SCAN+rVV10": 1.38, "RPBE": 1.17}, {"member": "a dangling bond on Si, backed by two Si and one Ge (a model of the Pb1 centre), at H109, 1.0 Å into the Si₀.₇₅Ge₀.₂₅ from interface 1, strained Si₀.₇₅Ge₀.₂₅(001) under SiO₂", "note": "In HSE06 and r²SCAN the program warned that an end may lie above its minimum, which would make the barrier from it too low. In HSE06 the path passes a well of at least 0.23 eV, so it is more than one step, and only one of its tops was climbed. In HSE06 the path dips at least 0.08 eV under its start on that side of the top, so the barrier from that dip is higher. In r²SCAN the path passes a well of at least 0.24 eV, so it is more than one step, and only one of its tops was climbed. In r²SCAN the path dips at least 0.05 eV under its start on that side of the top, so the barrier from that dip is higher.", "HSE06": 1.25, "HISS": 1.48, "LC-ωPBE": 1.65, "r²SCAN": 1.13, "r²SCAN+rVV10": 1.12, "RPBE": 1.03}, {"member": "a dangling bond on Si, backed by two Si and one O, at H111, 0.7 Å into the Si₀.₇₅Ge₀.₂₅ from interface 2, strained Si₀.₇₅Ge₀.₂₅(001) under SiO₂", "note": "In HSE06 and r²SCAN the H that is given off ends bonded to Si12, and not as a free atom.", "HSE06": 1.6, "HISS": 1.75, "LC-ωPBE": 1.89, "r²SCAN": 1.69, "r²SCAN+rVV10": 1.67, "RPBE": 1.51}], "agreement": {"margin": 0.05, "all methods": {"on_each_member's_sign": {"agree": 3, "disagree": 0}, "on_each_pair's_order": {"agree": 2, "disagree": 1}}, "HISS against HSE06": {"on_each_member's_sign": {"agree": 3, "disagree": 0}, "on_each_pair's_order": {"agree": 3, "disagree": 0}, "mean_difference": 0.197, "mean_absolute_difference_as_percent_of_the_mean_size": 14.0, "mean_absolute_difference_in_changes_between_members_as_percent_of_their_mean_size": 22.9}, "LC-ωPBE against HSE06": {"on_each_member's_sign": {"agree": 3, "disagree": 0}, "on_each_pair's_order": {"agree": 2, "disagree": 1}, "mean_difference": 0.297, "mean_absolute_difference_as_percent_of_the_mean_size": 21.1, "mean_absolute_difference_in_changes_between_members_as_percent_of_their_mean_size": 57.1}, "r²SCAN against HSE06": {"on_each_member's_sign": {"agree": 3, "disagree": 0}, "on_each_pair's_order": {"agree": 3, "disagree": 0}, "mean_difference": 0.00667, "mean_absolute_difference_as_percent_of_the_mean_size": 6.2, "mean_absolute_difference_in_changes_between_members_as_percent_of_their_mean_size": 60.0}, "r²SCAN+rVV10 against HSE06": {"on_each_member's_sign": {"agree": 3, "disagree": 0}, "on_each_pair's_order": {"agree": 3, "disagree": 0}, "mean_difference": -0.0133, "mean_absolute_difference_as_percent_of_the_mean_size": 5.2, "mean_absolute_difference_in_changes_between_members_as_percent_of_their_mean_size": 57.1}, "RPBE against HSE06": {"on_each_member's_sign": {"agree": 3, "disagree": 0}, "on_each_pair's_order": {"agree": 3, "disagree": 0}, "mean_difference": -0.167, "mean_absolute_difference_as_percent_of_the_mean_size": 11.9, "mean_absolute_difference_in_changes_between_members_as_percent_of_their_mean_size": 37.1}}}, {"quantity": "the reaction energy, in eV", "methods_and_checks": ["Plane-wave PAW DFT, with waves that fade out about a cutoff of 510 eV and end at 561, the one k-point (¼, ¼, ¼) and 0.01 eV of Gaussian smearing. A learned potential proposed each route, and r²SCAN and HSE06 each relaxed its ends and its elastic band, unless a member's note says otherwise. The other hybrids are single points on HSE06's path, and the other functionals on r²SCAN's. Each member has its own lowest route, so the partner atoms can differ, as well as what the series changes. A route has a start and an end. Each is this route's own local minimum, with the reactants or the products side by side, and their lowest form can lie well under it. A site alone was relaxed once from the clean stack's structure, with no search for lower forms. Against 10 measured activation energies of H₂'s reaction with dangling bonds and of the H's loss, with zero-point terms, HSE06 was 0.35 eV off on average (16% of their size). That missed our marks, but beat predicting no change between like cases. The others' mean misses were: HISS 0.36 eV (17%), r²SCAN 0.39 eV (18%). At the Si and Ge of a channel, its barriers counted from H₂ in the gas were on average 0.33 eV too low (21%), and its energies to free an H atom 0.48 eV too high (18%). Some of the measured barriers count from H₂ dissolved in the oxide, which could move that first error by 0.1 eV (6%) either way. Those are all in Si, SiGe, SiC or SiO₂, and no other material's, passivant's or step's energy was checked. On SiO₂ on strained Si₀.₇₅Ge₀.₂₅(001): The disorder of so small a cell leaves a built-in field of about 0.5 V/nm in the film, in HSE06, which shifts its levels with depth. The alloy's order has two planes of pure Si and two of half Ge in turn, which a trend with depth will follow. The three planes beside interface 2 have no Ge."], "members": [{"member": "a dangling bond on Si, backed by three Si, at H110, 0.8 Å into the Si₀.₇₅Ge₀.₂₅ from interface 2, strained Si₀.₇₅Ge₀.₂₅(001) under SiO₂", "note": "In HSE06 the H that is given off ends bonded to Si15, and not as a free atom. In r²SCAN the H that is given off ends bonded to Si7 and Si15, and not as a free atom. In r²SCAN another route's end, with the products placed otherwise, lies 0.14 eV under this one's, so the barrier from there is that much higher. The two paths differ in whether Si7–H210 changes, so some of the functionals' spread may come from that.", "HSE06": -0.27, "HISS": -0.32, "LC-ωPBE": -0.27, "r²SCAN": -0.37, "r²SCAN+rVV10": -0.34, "RPBE": -0.26}, {"member": "a dangling bond on Si, backed by two Si and one Ge (a model of the Pb1 centre), at H109, 1.0 Å into the Si₀.₇₅Ge₀.₂₅ from interface 1, strained Si₀.₇₅Ge₀.₂₅(001) under SiO₂", "note": "In HSE06 and r²SCAN the program warned that an end may lie above its minimum, which would make the barrier from it too low. In HSE06 the path passes a well of at least 0.23 eV, so it is more than one step, and only one of its tops was climbed. In HSE06 the path dips at least 0.08 eV under its start on that side of the top, so the barrier from that dip is higher. In r²SCAN the path passes a well of at least 0.24 eV, so it is more than one step, and only one of its tops was climbed. In r²SCAN the path dips at least 0.05 eV under its start on that side of the top, so the barrier from that dip is higher.", "HSE06": 0.67, "HISS": 0.62, "LC-ωPBE": 0.57, "r²SCAN": 0.65, "r²SCAN+rVV10": 0.64, "RPBE": 0.68}, {"member": "a dangling bond on Si, backed by two Si and one O, at H111, 0.7 Å into the Si₀.₇₅Ge₀.₂₅ from interface 2, strained Si₀.₇₅Ge₀.₂₅(001) under SiO₂", "note": "In HSE06 and r²SCAN the H that is given off ends bonded to Si12, and not as a free atom.", "HSE06": -0.72, "HISS": -0.74, "LC-ωPBE": -0.69, "r²SCAN": -0.92, "r²SCAN+rVV10": -0.92, "RPBE": -0.82}], "agreement": {"margin": 0.05, "all methods": {"on_each_member's_sign": {"agree": 3, "disagree": 0}, "on_each_pair's_order": {"agree": 3, "disagree": 0}}, "HISS against HSE06": {"on_each_member's_sign": {"agree": 3, "disagree": 0}, "on_each_pair's_order": {"agree": 3, "disagree": 0}, "mean_difference": -0.04, "mean_absolute_difference_as_percent_of_the_mean_size": 7.2, "mean_absolute_difference_in_changes_between_members_as_percent_of_their_mean_size": 2.2}, "LC-ωPBE against HSE06": {"on_each_member's_sign": {"agree": 3, "disagree": 0}, "on_each_pair's_order": {"agree": 3, "disagree": 0}, "mean_difference": -0.0233, "mean_absolute_difference_as_percent_of_the_mean_size": 7.8, "mean_absolute_difference_in_changes_between_members_as_percent_of_their_mean_size": 9.4}, "r²SCAN against HSE06": {"on_each_member's_sign": {"agree": 3, "disagree": 0}, "on_each_pair's_order": {"agree": 3, "disagree": 0}, "mean_difference": -0.107, "mean_absolute_difference_as_percent_of_the_mean_size": 19.3, "mean_absolute_difference_in_changes_between_members_as_percent_of_their_mean_size": 12.9}, "r²SCAN+rVV10 against HSE06": {"on_each_member's_sign": {"agree": 3, "disagree": 0}, "on_each_pair's_order": {"agree": 3, "disagree": 0}, "mean_difference": -0.1, "mean_absolute_difference_as_percent_of_the_mean_size": 18.1, "mean_absolute_difference_in_changes_between_members_as_percent_of_their_mean_size": 12.2}, "RPBE against HSE06": {"on_each_member's_sign": {"agree": 3, "disagree": 0}, "on_each_pair's_order": {"agree": 3, "disagree": 0}, "mean_difference": -0.0267, "mean_absolute_difference_as_percent_of_the_mean_size": 7.2, "mean_absolute_difference_in_changes_between_members_as_percent_of_their_mean_size": 7.9}}}]}